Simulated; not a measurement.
{"formula": "Na3AcS3", "space_group": "R-3", "property": "electric field gradients and quadrupole couplings", "method": {"name": "r²SCAN+rVV10", "program": "dft", "known_error": "In our tests on 74 crystals, 83 quadrupole couplings of various elements lay typically 10% from the measured ones, and within 25% four times in five, though small ones can be far off."}, "notes": ["The gradients are for atoms at rest. Vzz is the tensor's principal value of largest size. A coupling is the size of eQVzz/h, for the isotope's tabulated quadrupole moment Q (Stone, IAEA, INDC(NDS)-0833, 2021).", "We haven't compared a gradient at Ac with measurement, so the known error doesn't cover it.", "The values leave out spin–orbit coupling.", "The remaining notes are on the crystal's structure and ground state.", "The gap in r²SCAN+rVV10 is typically 20 to 30% too narrow, by our tests."], "caution": "Some of these results are doubtful; see the notes after them.", "values": {"sites": {"Na": {"Vzz_1e21_V_per_m2": -0.7, "asymmetry": 0.34, "Vzz_axis": "at 25° to its shortest bond (to S)", "isotope": "23Na", "quadrupole_coupling_size_MHz": 1.76, "highest_NQR_line_MHz": 0.897}, "Ac": {"Vzz_1e21_V_per_m2": -0.168, "asymmetry": 0.0}, "S": {"Vzz_1e21_V_per_m2": -1.3, "asymmetry": 0.91, "isotope": "33S", "quadrupole_coupling_size_MHz": 2.18, "highest_NQR_line_MHz": 1.23}}}, "structure": {"cell": {"a": 7.858, "c": 21.068}, "sites": [["Na", "18f", 0.0124, 0.2893, 0.1189], ["Ac", "6c", 0, 0, 0.3339], ["S", "18f", 0.0069, 0.3785, 0.9186]], "relaxed_in": "r²SCAN+rVV10", "starting_structure": "a calculated one from the Alexandria database"}, "ground_state": {"method": "r²SCAN+rVV10", "program": "dft", "energy_above_hull_meV_per_atom": 49, "magnetic_order": "none"}, "notes_on_the_results": {"notes": ["Where the asymmetry is near 1, Vzz's sign and axis say little."]}, "run_times": {"this_property": ["r²SCAN+rVV10 single point with electric field gradients (14 atoms, 100 k-points): 12 s on 16 vCPUs (Intel Xeon)."]}}